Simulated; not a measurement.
{"material": "amorphous Al₅₄Y₃₂Sr₁₄ oxynitride with 12% N", "nominal_atomic_percent": {"Al": 22.99, "N": 6.89, "O": 50.54, "Sr": 5.96, "Y": 13.62}, "how_its_cells_were_made": "The learned potential PET-MAD-S 1.6 cooled 6 melts of about 101 atoms (starting temperature 3500 to 4100 K) at 78 to 91 K/ps, with its pressure corrected to DFT's, to 45% of their starting temperature, and then to 300 K in a few ps. VASP, in r²SCAN+rVV10 without spin, then relaxed each glass's atoms and volume at 0 K. Springs kept the hot anions from pairing. So fast a quench leaves more disorder than a real glass has, and the composition may really crystallise or unmix.", "cell": "Number 2 of 6. One cell's values scatter about the glass's.", "atoms_in_the_cell": {"Al": 23, "N": 7, "O": 51, "Sr": 6, "Y": 14}, "structure": {"method": "A learned potential's quench, last relaxed in r²SCAN+rVV10 by our DFT code.", "cubic_cell_side_angstrom": 11.054, "positions_angstrom": {"Al": [[7.05, 9.07, 7.08], [8.92, 5.15, 7.56], [1.53, 9.74, 5.2], [4.08, 9.18, 8.01], [9.14, 7.68, 8.72], [4.69, 11.0, 10.62], [5.24, 6.66, 6.62], [4.72, 7.09, 1.86], [7.91, 3.82, 4.37], [7.64, 6.27, 5.1], [10.42, 10.43, 2.51], [2.8, 5.42, 5.28], [7.52, 2.47, 6.79], [2.63, 1.93, 9.6], [10.83, 1.07, 10.98], [6.58, 5.42, 2.16], [1.37, 3.13, 1.01], [5.29, 0.64, 8.05], [3.02, 8.29, 10.62], [2.43, 0.33, 6.96], [6.53, 4.77, 8.51], [9.01, 2.12, 2.15], [5.96, 0.69, 2.44]], "N": [[3.53, 1.27, 8.09], [6.72, 7.57, 5.96], [4.09, 9.51, 9.84], [9.89, 0.99, 3.28], [2.75, 0.27, 5.05], [2.43, 9.49, 7.1], [5.49, 10.12, 7.13]], "O": [[4.62, 7.44, 8.07], [9.59, 6.8, 7.17], [4.0, 6.67, 5.39], [5.1, 4.43, 9.47], [9.06, 6.67, 4.13], [9.5, 2.07, 0.45], [6.87, 5.16, 3.88], [4.82, 5.33, 2.19], [2.44, 3.59, 8.9], [3.58, 3.67, 5.22], [8.37, 4.73, 5.87], [5.97, 0.79, 9.68], [1.06, 7.94, 5.18], [9.4, 9.62, 1.12], [6.13, 10.98, 4.01], [0.27, 3.56, 5.11], [10.21, 0.0, 9.77], [1.1, 2.14, 10.57], [0.99, 9.83, 3.34], [1.85, 8.73, 0.78], [4.76, 1.97, 2.83], [0.14, 4.27, 1.33], [3.81, 8.21, 2.77], [9.19, 9.4, 3.6], [5.8, 2.04, 7.05], [10.66, 8.73, 8.42], [3.58, 1.28, 10.94], [0.42, 11.02, 1.08], [5.66, 5.0, 6.99], [7.35, 1.51, 1.83], [8.99, 3.67, 3.04], [9.43, 7.36, 10.48], [7.75, 8.82, 8.71], [7.28, 4.63, 0.82], [7.19, 2.38, 4.98], [6.55, 7.22, 1.81], [7.75, 6.0, 8.77], [2.03, 5.5, 3.68], [5.42, 10.72, 1.14], [4.12, 7.02, 0.21], [8.51, 9.77, 6.36], [0.91, 1.33, 7.16], [2.9, 3.99, 0.71], [1.75, 2.33, 2.57], [10.99, 10.42, 5.63], [2.07, 5.35, 6.88], [7.75, 3.58, 8.13], [10.81, 6.96, 2.17], [10.28, 4.48, 8.41], [8.82, 1.35, 6.74], [2.01, 7.2, 9.59]], "Sr": [[9.46, 4.7, 10.75], [5.62, 2.92, 0.3], [6.26, 7.57, 10.11], [7.96, 0.02, 10.83], [2.68, 11.02, 1.96], [4.82, 8.99, 4.77]], "Y": [[8.84, 7.79, 2.11], [0.69, 3.58, 7.26], [8.33, 0.22, 4.72], [3.12, 5.34, 10.11], [10.19, 10.93, 7.58], [3.42, 3.8, 2.92], [0.68, 1.52, 4.48], [1.64, 7.74, 2.84], [9.88, 8.34, 5.38], [4.75, 1.41, 5.01], [10.98, 9.01, 10.71], [1.33, 7.53, 7.51], [4.06, 3.54, 7.42], [10.82, 4.98, 3.35]]}}, "density": {"method": "The volume that VASP's r²SCAN+rVV10 gave after the learned potential's quench.", "known_error": "It was 4% from the measured density (root mean square) in 45 oxide glasses and dense films.", "g_per_cm3": 4.06}, "thermal_conductivity": {"method": "Calculated by the harmonic theory of Allen and Feldman, in r²SCAN+rVV10 without spin, by our plane-wave PAW DFT code. That relaxed the cell's atoms again at its volume, to 0.003 eV/Å, and found its force constants by perturbation theory, at 500 eV and Γ. They were interpolated to 4×4×4 wavevectors, with the long-ranged forces of the Born charges. A mode's diffusivity sums its couplings to the others by the heat flux, and we gave that sum's delta function a Gaussian's standard deviation of 1.2 meV, which is four spacings of the lower half of the modes. The modes have Bose–Einstein statistics, and the structure is frozen at every temperature. Anharmonicity, the long free paths of sound waves, any electrons' heat and a film's interfaces are left out.", "known_error": "It usually reads low, and it failed its check on films. For about 55 bulk oxide glasses at room temperature, it gave a median 0.8 of the measured value, and 0.65 to 1.1 for eight in ten. About a quarter of those were measured as diffusivities, which we multiplied by our own heat capacities. For 19 oxide and nitride films the median was 0.8 too, but that range was 0.5 to 1.6, and it predicted the changes between one laboratory's films no better than assuming none. In–Zn and In–Ga–Zn oxides read 0.45 to 0.75, and no oxide of Hf or Zr could be checked. Other temperatures are nearly unchecked, and the cold values can be much lower still, as Si₃N₄'s was at 100 K.", "at_300_k_w_per_m_k": 0.847, "along_x_y_and_z_at_300_k_w_per_m_k": [0.828, 0.862, 0.852], "by_temperature_w_per_m_k": {"100 K": 0.416, "150 K": 0.582, "200 K": 0.701, "250 K": 0.786, "300 K": 0.847, "400 K": 0.925, "500 K": 0.969, "600 K": 0.996}}, "dielectric_response": {"method": "Perturbation theory in r²SCAN+rVV10 by our DFT code, on a shifted 2×2×2 mesh, with the ions' part from the harmonic modes at Γ. One soft mode can dominate that part in a cell.", "known_error": "These weren't themselves checked against measurements. In 356 oxide cells both constants were a median 2% above those of a method in VASP, whose static constant erred by about 25% against measured oxides. That one was 1.6 to 1.8 times too high for five of nine films with much La or Zr, and only 0.4 to 0.6 of the four highest measured constants, those of Nb₂O₅, SrTa₂O₆, LaLuO₃ and a bismuth borate.", "electronic_dielectric_constant": 3.42, "static_dielectric_constant": 12.5, "mean_born_charges_e": {"Al": 2.57, "N": -2.4, "O": -2.1, "Sr": 2.52, "Y": 3.56}}, "run_times": ["r²SCAN+rVV10 relaxation, perturbation theory with a field and Allen–Feldman sums in our DFT code (101 atoms): 489 s on 16 vCPUs (AMD EPYC)."]}